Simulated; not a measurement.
{"formula": "C20H12N2O8", "space_group": "P-1", "property": "spin–orbit splittings at the band edges", "method": {"name": "r²SCAN with spin–orbit coupling", "program": "dft", "known_error": "In our tests on 11 semiconductors with no atom heavier than tellurium, r²SCAN's split-off energies were typically 5% under the measured ones (in Carrier and Wei, arXiv:cond-mat/0403409), while its gaps are usually too narrow, and its spin splittings have had only one test against measurement (Sakano et al., arXiv:1205.3005)."}, "notes": ["The bands, and so the gap, were made self-consistent with spin–orbit coupling, with no atom moved.", "The crystal has an inversion, which with time reversal keeps every level twofold, so no band's spins are split.", "Coordinates of k are in the reciprocal axes of the conventional cell."], "caution": "The crystal's structure or ground state is in some doubt; see the notes after the results.", "values": {"r²SCAN_gap_without_the_coupling_eV": 1.03, "r²SCAN_gap_with_the_coupling_eV": 1.03, "valence_top_at": "zone-boundary point k = (0.5, 0, 0.5)", "conduction_bottom_at": "zone-boundary point k = (0.5, 0, 0.5)", "valence_spin_splitting_meV": 0, "valence_spin_splitting_coefficient_α_eV_Å": 0, "conduction_spin_splitting_meV": 0, "conduction_spin_splitting_coefficient_α_eV_Å": 0}, "structure": {"cell": {"a": 3.637, "b": 9.936, "c": 12.37, "alpha": 67.54, "beta": 83.63, "gamma": 84.48}, "sites": [["C", "2i", 0.0184, 0.2378, 0.2673], ["C", "2i", 0.0351, 0.6615, 0.3217], ["C", "2i", 0.0471, 0.025, 0.448], ["C", "2i", 0.1078, 0.7325, 0.1909], ["C", "2i", 0.1129, 0.3028, 0.1491], ["C", "2i", 0.1418, 0.092, 0.3265], ["C", "2i", 0.2762, 0.5383, 0.3192], ["C", "2i", 0.3582, 0.6037, 0.1944], ["C", "2i", 0.3534, 0.0165, 0.2631], ["C", "2i", 0.4365, 0.088, 0.1442], ["H", "2i", 0.0283, 0.4147, 0.0987], ["H", "2i", 0.1494, 0.702, 0.6864], ["H", "2i", 0.2712, 0.3842, 0.4787], ["H", "2i", 0.397, 0.9628, 0.9096], ["H", "2i", 0.3882, 0.2889, 0.0018], ["H", "2i", 0.4568, 0.9045, 0.3067], ["O", "2i", 0.006, 0.8453, 0.1131], ["O", "2i", 0.1554, 0.3013, 0.6031], ["O", "2i", 0.3968, 0.4142, 0.3945], ["O", "2i", 0.4434, 0.4303, 0.8813], ["N", "2i", 0.3168, 0.2277, 0.0914]], "relaxed_in": "r²SCAN+rVV10", "starting_structure": "a measured one from the Crystallography Open Database"}, "ground_state": {"method": "r²SCAN+rVV10", "program": "dft", "energy_above_hull_meV_per_atom": 343, "magnetic_order": "none"}, "notes_on_the_results": {"notes": ["Without the coupling, neither edge is a threefold level that lies clear of the other bands, so no split-off energy is given.", "The remaining notes are on the crystal's structure and ground state.", "Its volume ends 6% smaller than in the measured structure from which it began. The calculation leaves out thermal and zero-point expansion.", "In our tests on crystals of molecules, so narrow a gap in r²SCAN+rVV10 was typically 25 to 40% narrower than HSE06's, which may itself be too narrow."]}, "run_times": {"this_property": ["r²SCAN single point, 2 runs (42 atoms): 8 s (32 k-points) and 16 s (108 k-points) on 16 vCPUs (AMD EPYC).", "r²SCAN single point with band energies, 2 runs (42 atoms, 32 k-points): 11 s (bands at 38 k-points) and 19 s (bands at 106 k-points) on 16 vCPUs (AMD EPYC).", "r²SCAN+SOC single point with band energies (42 atoms, 32 k-points, with a search for the band edges over many further k-points): 27 s on 16 vCPUs (AMD EPYC).", "Together these used 22 vCPU-minutes."]}}